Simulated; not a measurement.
{"film": "amorphous TiO₂", "gas": "NH₃", "bond": "Ti–O", "reaction": "Ti–O + NH₃ → Ti–NH₂ + H–O", "method": "Plane-wave PAW DFT in VASP 6.6.1, at Γ, in fixed periodic cells with one molecule and no spin. The learned potential PET-MAD, with D3(BJ), proposed paths from each bond's roomiest sides, chose the bonds that DFT repeats, and chose the optimiser's steps. r²SCAN+rVV10 converged every minimum and saddle on its own forces at 400 eV, and relaxed down both sides of each saddle. Vibrations, and the energies that an outcome or a doubt quotes, are also at those settings. The other energies are single points at those structures, at 600 eV and with harder PAW datasets for most non-metals, in r²SCAN+rVV10, r²SCAN, rev-vdW-DF2 and PBE0-D3(BJ), of which the last three may prefer other structures. The top and the products were also tried as a triplet and with opposed spins, in r²SCAN+rVV10.", "cells": "The film is modelled by 6 periodic cells, with no surface, which were chosen from 8 for a low energy and a wide gap. First the learned potential PET-MAD-S 1.6 quenched them from the melt at a median of about 50 K/ps, with springs to keep hot anions from pairing. r²SCAN, in an earlier build of our DFT code, then aged each by keeping whichever of over 100 local disturbances lowered it, and r²SCAN+rVV10 relaxed it to zero stress. This record uses 3 of them, with their atoms relaxed again in VASP.", "atoms_in_a_cell": {"O": 72, "Ti": 36}, "check_against_measurements": "These reactions missed our check against the literature, which is thin, and covers only H₂O and H₂ at Si–O, Ge–O, Si–Si and Si–N. With zero-point energies, r²SCAN+rVV10's lowest energies of reaction were 0.5 to 1.6 eV under four measured enthalpies, in silica, a sodium silicate and amorphous silicon, with one sign right. That mean error of 1.1 eV, or 530% of their size, misses both our first mark of 35% and the looser 0.3 eV that replaced it. Looking afterwards, we found each measured value between our lowest and typical ones, so these quickly made cells' most strained bonds are probably weaker than those that such measurements see. Only two of three measured orders were right, as H₂ came out harder to free from silicon than from its nitride. Two barriers met their mark of 25% on average, which says little: H₂'s release from silicon was 36% too high, and SiO₂'s typical barrier for H₂O matched a value that a model only extrapolates from the growth of cracks.", "known_errors": "In 14 such reactions of small molecules, all four functionals put the top too low against CCSD(T), by 0.16 to 0.23 eV on average (12 to 18%). So their agreement doesn't bound the error, and a rate may be 10³ to 10⁴ times too high at 25 °C, though tunnelling would raise the true one. Their energies of reaction were 0.03 to 0.05 eV off (4 to 8%). At 26 bonds in films, none of them a sulphide or selenide, our second DFT code agreed in r²SCAN+rVV10 to about 0.01 eV (1 to 2%). So did a 2×2×2 mesh, but for In₂O₃ and silicon's Si–Si, where it was 0.05 to 0.08 eV higher (3 to 13%). The search can miss the molecule's lowest pose near a bond, which leaves a barrier too low. The rest is by the learned potential. In a cell twice as wide, tops moved by 0.05 eV on average (3%) and products by 0.08 eV (13%), mostly down. The choice of random bonds leaves a typical value unsure by about 0.2 eV (11% of a top, and 27% of an energy of reaction), and a lowest value depends on these cells' few most strained bonds. The search is less sure in a film with a metal. In three of six such cases, twice the effort found a top or products 0.3 to 0.4 eV lower (about half the lowest values' mean size). It moved medians by up to 0.4 eV (45% of their mean size) for H₂O, and by up to 1.9 eV (160%) for HBr in Al₂O₃, so a large molecule's typical values in a dense film mean little.", "definitions": "The molecule H–Y splits across one of the film's bonds M–X, to give M–Y and X–H. Here M is Ti, X is O, and Y is the molecule's N. At a metal, Y usually ends among several cations, of which M is only one and needn't be the nearest, so a film's different bonds can give much the same products. Energies over the free gas include the strain of making room in a cell of fixed volume, which a surface would spare, and which can outweigh the bonds' own energies in a dense film or for a large molecule. The molecule reacts alone, inside the film. A second molecule, a surface, a charge or a radical can lower the barrier greatly. Other reactions, as where H goes to an atom that isn't bonded to M, weren't searched, and may be easier or end lower. These products too may lie lower once they have moved further apart. The top is the path's highest saddle, and the barrier counts from the lowest minimum found before it, which is usually the intact molecule near the bond or bound to M. Its way through the film to that minimum isn't included, and may be the slower step. The potential also proposed other forms of the molecule and of the products near the path's two ends, and the ways between those and the path weren't followed. The energy of reaction is that of the products' lowest form found. Where the film relaxed lower once the gas was taken away, energies count from that. Rates are for one bond, by harmonic transition-state theory, with no tunnelling or back reaction. Only the molecule, M, X and X's own H vibrate, none more softly than 60 cm⁻¹. A prefactor goes with the barrier as given, and so holds the zero-point term. The rate at 1 bar is the rate once there times the chance that a molecule is there, in equilibrium with an ideal gas, and free energies have each gas at 1 bar. The film needn't last at these temperatures.", "search": "The cells have 608 such bonds. The potential searched 24 at random, and 24 more whose tops or products were their cell's lowest in a quicker look at the rest. At the random ones it found a saddle at 21, products that didn't last at 2 and no path at 1. Those counts aren't DFT's. At each bond with a barrier the potential then tried eight more poses of the intact molecule, and any in which the film had moved far or settled was passed over. DFT relaxed the lowest if it looked likely to add at least 0.08 eV and a tenth to the barrier, beyond any lasting change of the film at the path's start. ", "summary_eV": {"the lowest top over the free gas": {"r²SCAN+rVV10": 0.48, "r²SCAN": 0.82, "rev-vdW-DF2": 0.67, "PBE0-D3(BJ)": 0.43, "note": "M and X stay bonded."}, "the barrier at the bond with the lowest top": {"r²SCAN+rVV10": 1.07, "r²SCAN": 1.07, "rev-vdW-DF2": 1.1, "PBE0-D3(BJ)": 1.02, "note": "M and X stay bonded."}, "the lowest energy of reaction": {"r²SCAN+rVV10": -0.34, "r²SCAN": -0.02, "rev-vdW-DF2": -0.15, "PBE0-D3(BJ)": -0.41, "note": "M and X stay bonded."}, "a typical top over the free gas": {"r²SCAN+rVV10": 2.19, "r²SCAN": 2.54, "rev-vdW-DF2": 2.32, "PBE0-D3(BJ)": 2.15, "note": "It's over 3 bonds. M and X stay bonded at 3 of them."}, "a typical barrier": {"note": "None is given at a metal, where it would mostly measure dragging a bound molecule from another cation to a crowded bond."}, "a typical energy of reaction": {"r²SCAN+rVV10": 1.3, "r²SCAN": 1.66, "rev-vdW-DF2": 1.47, "PBE0-D3(BJ)": 1.25, "note": "It's over 3 bonds. M and X stay bonded at 3 of them."}}, "methods_agree_on": {"the sign of the lowest energy of reaction": true, "the sign of a typical energy of reaction": true, "the order of the bonds' tops": true, "the order of their energies of reaction": false}, "bonds": [{"cell": 1, "atoms_M_and_X": [77, 4], "chosen_for": "a low top", "outcome": "The path has one saddle. M and X stay bonded in the products.", "over_the_free_gas_and_the_bare_film_eV": {"before the top": {"r²SCAN+rVV10": -0.6, "r²SCAN": -0.25, "rev-vdW-DF2": -0.42, "PBE0-D3(BJ)": -0.58}, "top": {"r²SCAN+rVV10": 0.48, "r²SCAN": 0.82, "rev-vdW-DF2": 0.67, "PBE0-D3(BJ)": 0.43}, "products": {"r²SCAN+rVV10": -0.17, "r²SCAN": 0.18, "rev-vdW-DF2": 0.08, "PBE0-D3(BJ)": -0.26}}, "barrier_eV": {"r²SCAN+rVV10": 1.07, "r²SCAN": 1.07, "rev-vdW-DF2": 1.1, "PBE0-D3(BJ)": 1.02}, "r²SCAN+rVV10": {"zero-point_energies_to_add_eV": {"before the top": 0.15, "top": 0.0, "products": 0.1}, "top's_imaginary_wavenumber_with_the_rest_of_the_film_held_per_cm": 841, "bare_film": {"M's_neighbours_Å": "O 1.78, O 1.88, O 1.90, O 1.93, O 1.93", "X's_neighbours_Å": "Ti 1.78, Ti 1.82", "angles_at_X_from_M_degrees": [131], "distances_Å": {"M–X": 1.78}, "Bader_charges": {"M": 2.29, "X": -1.05}, "gap_at_Γ_eV": {"r²SCAN+rVV10": 3.0, "PBE0-D3(BJ)": 4.96}}, "before the top": {"distances_Å": {"M–X": 1.82, "M–Y": 2.16, "Y–H": 1.02, "X–H": 2.23}, "Bader_charges": {"M": 2.31, "X": -1.05, "Y": -1.3, "H": 0.46}, "Y's_neighbours_Å": "H 1.02, H 1.02, H 1.03, Ti 2.16", "gap_at_Γ_eV": {"r²SCAN+rVV10": 3.0, "PBE0-D3(BJ)": 4.94}}, "top": {"distances_Å": {"M–X": 1.94, "M–Y": 2.19, "Y–H": 1.41, "X–H": 1.12}, "Bader_charges": {"M": 2.31, "X": -1.18, "Y": -1.41, "H": 0.57}, "other_bonds_changed": {"made": {"Ti–N(Y)": 1}}, "gap_at_Γ_eV": {"r²SCAN+rVV10": 2.68, "PBE0-D3(BJ)": 4.58}}, "products": {"distances_Å": {"M–X": 1.97, "M–Y": 2.02, "Y–H": 3.55, "X–H": 1.0}, "Bader_charges": {"M": 2.3, "X": -1.24, "Y": -1.33, "H": 0.65}, "Y's_neighbours_Å": "H 1.02, H 1.02, Ti 2.02, Ti 2.15", "other_bonds_changed": {"made": {"Ti–N(Y)": 1}, "parted": {"O–Ti": 1}}, "gap_at_Γ_eV": {"r²SCAN+rVV10": 2.65, "PBE0-D3(BJ)": 4.58}}, "atoms_about_M_at_the_top_Å": "Ti(M) 0.00 0.00 0.00; O -1.71 -0.29 -0.71; O 1.90 -0.23 0.18; O 0.07 -1.62 1.05; O(X) 0.03 1.93 0.19; O 0.29 0.03 -1.96; H(H) -0.53 1.59 1.10; N(Y) -1.14 0.52 1.79; H -2.06 0.95 1.70; H -0.72 0.79 2.69; Ti -1.54 -1.67 2.19; O -3.00 -1.42 1.00; Ti -1.00 3.31 -0.62; O -1.32 2.43 -2.32; O -2.65 2.67 0.10; O -0.49 -1.13 3.69; O 0.58 4.26 -1.12; O -2.29 3.15 2.72; O -1.48 1.36 4.55", "rates": {"25 °C": {"log10_prefactor_per_s": 14.8, "log10_rate_once_there_per_s": -3.4, "log10_rate_at_1_bar_per_s": -3.6, "its_range_over_the_methods": [-9.1, -2.8], "free_energy_of_reaction_eV": 0.4}, "400 °C": {"log10_prefactor_per_s": 13.5, "log10_rate_once_there_per_s": 5.4, "log10_rate_at_1_bar_per_s": 1.0, "its_range_over_the_methods": [-1.6, 1.3], "free_energy_of_reaction_eV": 1.05}, "900 °C": {"log10_prefactor_per_s": 13.1, "log10_rate_once_there_per_s": 8.5, "log10_rate_at_1_bar_per_s": 2.6, "its_range_over_the_methods": [1.1, 2.8], "free_energy_of_reaction_eV": 1.88}}}}, {"cell": 1, "atoms_M_and_X": [86, 22], "chosen_for": "a low top", "outcome": "The path has one saddle. The molecule rests on another atom than M, and the barrier includes its move from there, where it may split more easily. M and X stay bonded in the products.", "over_the_free_gas_and_the_bare_film_eV": {"before the top": {"r²SCAN+rVV10": -0.6, "r²SCAN": -0.25, "rev-vdW-DF2": -0.42, "PBE0-D3(BJ)": -0.59}, "top": {"r²SCAN+rVV10": 0.57, "r²SCAN": 0.92, "rev-vdW-DF2": 0.76, "PBE0-D3(BJ)": 0.54}, "products": {"r²SCAN+rVV10": 0.05, "r²SCAN": 0.4, "rev-vdW-DF2": 0.26, "PBE0-D3(BJ)": -0.04}}, "barrier_eV": {"r²SCAN+rVV10": 1.17, "r²SCAN": 1.17, "rev-vdW-DF2": 1.18, "PBE0-D3(BJ)": 1.12}, "r²SCAN+rVV10": {"zero-point_energies_to_add_eV": {"before the top": 0.15, "top": 0.02, "products": 0.1}, "top's_imaginary_wavenumber_with_the_rest_of_the_film_held_per_cm": 464, "bare_film": {"M's_neighbours_Å": "O 1.77, O 1.88, O 1.92, O 1.95, O 1.96", "X's_neighbours_Å": "Ti 1.90, Ti 1.92, Ti 2.07", "angles_at_X_from_M_degrees": [105, 114], "distances_Å": {"M–X": 1.92}, "Bader_charges": {"M": 2.29, "X": -1.18}, "gap_at_Γ_eV": {"r²SCAN+rVV10": 3.0, "PBE0-D3(BJ)": 4.96}}, "before the top": {"distances_Å": {"M–X": 1.93, "M–Y": 2.97, "Y–H": 1.02, "X–H": 1.92}, "Bader_charges": {"M": 2.28, "X": -1.2, "Y": -1.29, "H": 0.49}, "Y's_neighbours_Å": "H 1.02, H 1.02, H 1.03, Ti 2.16", "other_bonds_changed": {"made": {"Ti–N(Y)": 1}}, "gap_at_Γ_eV": {"r²SCAN+rVV10": 3.0, "PBE0-D3(BJ)": 4.94}}, "top": {"distances_Å": {"M–X": 2.07, "M–Y": 2.39, "Y–H": 1.55, "X–H": 1.04}, "Bader_charges": {"M": 2.3, "X": -1.32, "Y": -1.37, "H": 0.64}, "other_bonds_changed": {"made": {"Ti–N(Y)": 1}}, "gap_at_Γ_eV": {"r²SCAN+rVV10": 2.46, "PBE0-D3(BJ)": 4.34}}, "products": {"distances_Å": {"M–X": 2.06, "M–Y": 2.09, "Y–H": 2.45, "X–H": 1.02}, "Bader_charges": {"M": 2.32, "X": -1.31, "Y": -1.33, "H": 0.66}, "Y's_neighbours_Å": "H 1.02, H 1.02, Ti 2.09, Ti 2.10", "other_bonds_changed": {"made": {"Ti–N(Y)": 1}}, "gap_at_Γ_eV": {"r²SCAN+rVV10": 2.54, "PBE0-D3(BJ)": 4.43}}, "atoms_about_M_at_the_top_Å": "Ti(M) 0.00 0.00 0.00; O -0.10 -1.77 0.34; O -1.40 0.36 -1.14; O 1.64 0.16 -1.02; O -1.29 0.52 1.43; O(X) 1.14 0.78 1.55; H(H) 1.12 1.59 0.91; N(Y) 0.53 2.31 -0.33; H -0.40 2.69 -0.52; Ti 1.58 1.88 -2.08; O -0.11 1.50 -2.85; H 1.02 3.11 0.10; O 2.92 -1.21 0.89; Ti -0.42 1.39 2.97; Ti 2.14 -0.61 2.51; O 0.52 -0.09 3.68; O 0.10 3.15 2.42; O 2.62 2.96 1.88; O 1.74 3.71 -2.09; O 3.51 0.33 3.06", "rates": {"25 °C": {"log10_prefactor_per_s": 14.6, "log10_rate_once_there_per_s": -5.2, "log10_rate_at_1_bar_per_s": -5.5, "its_range_over_the_methods": [-11.1, -4.8], "free_energy_of_reaction_eV": 0.62}, "400 °C": {"log10_prefactor_per_s": 13.5, "log10_rate_once_there_per_s": 4.7, "log10_rate_at_1_bar_per_s": 0.2, "its_range_over_the_methods": [-2.4, 0.5], "free_energy_of_reaction_eV": 1.29}, "900 °C": {"log10_prefactor_per_s": 13.2, "log10_rate_once_there_per_s": 8.2, "log10_rate_at_1_bar_per_s": 2.3, "its_range_over_the_methods": [0.8, 2.4], "free_energy_of_reaction_eV": 2.13}}}}, {"cell": 1, "atoms_M_and_X": [108, 45], "chosen_for": "being typical", "outcome": "The path has one saddle. With the rest of the film held, the reacting atoms have no unstable vibration at the top, so their softest stands in for it, and any rate is rougher. The products' lowest form is 0.16 eV under the path's own end. M and X stay bonded in the products.", "over_the_free_gas_and_the_bare_film_eV": {"before the top": {"r²SCAN+rVV10": 1.46, "r²SCAN": 1.81, "rev-vdW-DF2": 1.56, "PBE0-D3(BJ)": 1.44}, "top": {"r²SCAN+rVV10": 2.4, "r²SCAN": 2.74, "rev-vdW-DF2": 2.51, "PBE0-D3(BJ)": 2.35}, "products": {"r²SCAN+rVV10": 1.41, "r²SCAN": 1.77, "rev-vdW-DF2": 1.51, "PBE0-D3(BJ)": 1.43}}, "barrier_eV": {"r²SCAN+rVV10": 0.94, "r²SCAN": 0.93, "rev-vdW-DF2": 0.95, "PBE0-D3(BJ)": 0.91}, "r²SCAN+rVV10": {"zero-point_energies_to_add_eV": {"before the top": 0.19, "top": 0.04, "products": 0.14}, "bare_film": {"M's_neighbours_Å": "O 1.90, O 1.94, O 1.94, O 2.02, O 2.04, O 2.11", "X's_neighbours_Å": "Ti 1.98, Ti 2.01, Ti 2.02", "angles_at_X_from_M_degrees": [109, 129], "distances_Å": {"M–X": 2.02}, "Bader_charges": {"M": 2.34, "X": -1.22}, "gap_at_Γ_eV": {"r²SCAN+rVV10": 3.0, "PBE0-D3(BJ)": 4.96}}, "before the top": {"distances_Å": {"M–X": 2.89, "M–Y": 2.1, "Y–H": 1.02, "X–H": 2.44}, "Bader_charges": {"M": 2.28, "X": -1.12, "Y": -1.31, "H": 0.5}, "Y's_neighbours_Å": "H 1.02, H 1.02, H 1.02, Ti 2.10", "other_bonds_changed": {"made": {"O–Ti": 2}, "parted": {"O–Ti": 3}}, "gap_at_Γ_eV": {"r²SCAN+rVV10": 2.94, "PBE0-D3(BJ)": 4.87}}, "top": {"distances_Å": {"M–X": 3.09, "M–Y": 2.04, "Y–H": 1.42, "X–H": 1.06}, "Bader_charges": {"M": 2.25, "X": -1.23, "Y": -1.36, "H": 0.61}, "other_bonds_changed": {"made": {"O–Ti": 2}, "parted": {"O–Ti": 3}}, "gap_at_Γ_eV": {"r²SCAN+rVV10": 2.88, "PBE0-D3(BJ)": 4.78}}, "products": {"distances_Å": {"M–X": 2.47, "M–Y": 2.08, "Y–H": 3.17, "X–H": 0.98}, "Bader_charges": {"M": 2.29, "X": -1.28, "Y": -1.35, "H": 0.63}, "Y's_neighbours_Å": "H 1.02, H 1.02, Ti 2.08, Ti 2.14", "other_bonds_changed": {"made": {"O–Ti": 1, "Ti–N(Y)": 1}, "parted": {"O–Ti": 2}}, "gap_at_Γ_eV": {"r²SCAN+rVV10": 2.75, "PBE0-D3(BJ)": 4.67}}, "atoms_about_M_at_the_top_Å": "Ti(M) 0.00 0.00 0.00; O 0.78 -1.16 1.11; O -0.43 1.51 1.20; O -1.98 -0.04 0.36; O 1.68 1.15 0.16; N(Y) 0.79 -0.08 -1.88; O -0.66 -1.85 -0.76; H(H) 0.25 1.23 -1.89; H 0.54 -0.99 -2.23; H 1.80 0.04 -1.85; Ti -1.82 0.62 2.26; O(X) -0.15 2.16 -2.21; O -1.84 -0.05 -2.59; O 3.60 0.66 -1.94; Ti 0.27 1.43 -3.95; Ti -0.14 3.98 -1.54; O -1.59 4.04 -0.58; O 2.10 1.14 -3.84; O 1.95 3.84 -2.33; O -1.47 1.85 -4.62; O -1.08 4.29 -3.27; O 1.04 3.04 -4.63", "rates": {"25 °C": {"log10_prefactor_per_s": 15.2, "log10_rate_once_there_per_s": -0.7, "log10_rate_at_1_bar_per_s": -36.5, "its_range_over_the_methods": [-42.4, -35.8], "free_energy_of_reaction_eV": 2.02}, "400 °C": {"log10_prefactor_per_s": 14.1, "log10_rate_once_there_per_s": 7.1, "log10_rate_at_1_bar_per_s": -13.9, "its_range_over_the_methods": [-16.5, -13.5], "free_energy_of_reaction_eV": 2.68}, "900 °C": {"log10_prefactor_per_s": 13.8, "log10_rate_once_there_per_s": 9.8, "log10_rate_at_1_bar_per_s": -6.0, "its_range_over_the_methods": [-7.5, -5.8], "free_energy_of_reaction_eV": 3.52}}}}, {"cell": 2, "atoms_M_and_X": [105, 41], "chosen_for": "low products", "outcome": "The path has one saddle. The barrier counts from another minimum of the molecule's, which lies 0.02 eV under the path's start. M and X stay bonded in the products.", "over_the_free_gas_and_the_bare_film_eV": {"before the top": {"r²SCAN+rVV10": -0.76, "r²SCAN": -0.43, "rev-vdW-DF2": -0.57, "PBE0-D3(BJ)": -0.81}, "top": {"r²SCAN+rVV10": 0.92, "r²SCAN": 1.24, "rev-vdW-DF2": 1.08, "PBE0-D3(BJ)": 0.83}, "products": {"r²SCAN+rVV10": -0.34, "r²SCAN": -0.02, "rev-vdW-DF2": -0.15, "PBE0-D3(BJ)": -0.41}}, "barrier_eV": {"r²SCAN+rVV10": 1.68, "r²SCAN": 1.67, "rev-vdW-DF2": 1.65, "PBE0-D3(BJ)": 1.64}, "r²SCAN+rVV10": {"zero-point_energies_to_add_eV": {"before the top": 0.14, "top": -0.03, "products": 0.1}, "top's_imaginary_wavenumber_with_the_rest_of_the_film_held_per_cm": 1227, "bare_film": {"M's_neighbours_Å": "O 1.79, O 1.82, O 1.92, O 1.92, O 2.17", "X's_neighbours_Å": "Ti 1.79, Ti 1.80", "angles_at_X_from_M_degrees": [138], "distances_Å": {"M–X": 1.79}, "Bader_charges": {"M": 2.27, "X": -1.07}, "gap_at_Γ_eV": {"r²SCAN+rVV10": 3.0, "PBE0-D3(BJ)": 4.97}}, "before the top": {"distances_Å": {"M–X": 1.8, "M–Y": 2.17, "Y–H": 1.02, "X–H": 3.61}, "Bader_charges": {"M": 2.29, "X": -1.04, "Y": -1.24, "H": 0.48}, "Y's_neighbours_Å": "H 1.02, H 1.02, H 1.02, Ti 2.17", "other_bonds_changed": {"made": {"O–Ti(M)": 1}, "parted": {"O–Ti(M)": 1}}, "gap_at_Γ_eV": {"r²SCAN+rVV10": 3.08, "PBE0-D3(BJ)": 5.02}}, "top": {"distances_Å": {"M–X": 2.03, "M–Y": 1.94, "Y–H": 1.42, "X–H": 1.16}, "Bader_charges": {"M": 2.26, "X": -1.18, "Y": -1.33, "H": 0.57}, "other_bonds_changed": {"made": {"O–Ti(M)": 1}, "parted": {"O–Ti(M)": 2}}, "gap_at_Γ_eV": {"r²SCAN+rVV10": 2.8, "PBE0-D3(BJ)": 4.7}}, "products": {"distances_Å": {"M–X": 1.97, "M–Y": 1.97, "Y–H": 3.44, "X–H": 0.99}, "Bader_charges": {"M": 2.27, "X": -1.26, "Y": -1.31, "H": 0.66}, "Y's_neighbours_Å": "H 1.03, H 1.03, Ti 1.97, Ti 2.25", "other_bonds_changed": {"made": {"O–Ti(M)": 1, "Ti–N(Y)": 1}, "parted": {"O–Ti(M)": 2, "O–Ti": 1}}, "gap_at_Γ_eV": {"r²SCAN+rVV10": 3.02, "PBE0-D3(BJ)": 4.95}}, "atoms_about_M_at_the_top_Å": "Ti(M) 0.00 0.00 0.00; O 1.24 -1.15 -0.72; O -0.17 1.30 -1.32; N(Y) 0.58 1.37 1.24; O -0.27 -1.56 1.19; H(H) -0.83 1.19 1.37; O(X) -1.69 0.50 1.02; H 0.81 2.31 0.90; H 1.09 1.15 2.09; O -1.18 -1.27 -2.34; Ti 0.46 -2.90 0.15; Ti -2.02 -0.77 2.34; O 3.28 1.00 0.50; O -2.84 2.66 -0.14; O -0.81 1.50 3.67; O -1.54 3.82 1.95; O 2.00 3.91 1.29; O -3.43 0.19 3.07; O 2.74 2.34 3.05", "rates": {"25 °C": {"log10_prefactor_per_s": 15.5, "log10_rate_once_there_per_s": -12.9, "log10_rate_at_1_bar_per_s": -12.9, "its_range_over_the_methods": [-15.4, -12.2], "free_energy_of_reaction_eV": 0.22}, "400 °C": {"log10_prefactor_per_s": 14.0, "log10_rate_once_there_per_s": 1.5, "log10_rate_at_1_bar_per_s": -1.8, "its_range_over_the_methods": [-4.2, -1.1], "free_energy_of_reaction_eV": 0.85}, "900 °C": {"log10_prefactor_per_s": 13.6, "log10_rate_once_there_per_s": 6.4, "log10_rate_at_1_bar_per_s": 1.3, "its_range_over_the_methods": [-0.1, 1.7], "free_energy_of_reaction_eV": 1.66}}}}, {"cell": 3, "atoms_M_and_X": [84, 27], "chosen_for": "being typical", "outcome": "The path has one saddle. The barrier counts from another minimum of the molecule's, which lies 0.07 eV under the path's start. The products' lowest form is 0.31 eV under the path's own end. M and X stay bonded in the products.", "over_the_free_gas_and_the_bare_film_eV": {"before the top": {"r²SCAN+rVV10": 1.01, "r²SCAN": 1.39, "rev-vdW-DF2": 1.13, "PBE0-D3(BJ)": 1.13}, "top": {"r²SCAN+rVV10": 2.11, "r²SCAN": 2.47, "rev-vdW-DF2": 2.23, "PBE0-D3(BJ)": 2.12}, "products": {"r²SCAN+rVV10": 1.38, "r²SCAN": 1.74, "rev-vdW-DF2": 1.58, "PBE0-D3(BJ)": 1.27}}, "barrier_eV": {"r²SCAN+rVV10": 1.1, "r²SCAN": 1.09, "rev-vdW-DF2": 1.1, "PBE0-D3(BJ)": 1.0}, "r²SCAN+rVV10": {"zero-point_energies_to_add_eV": {"before the top": 0.19, "top": 0.04, "products": 0.14}, "top's_imaginary_wavenumber_with_the_rest_of_the_film_held_per_cm": 665, "bare_film": {"M's_neighbours_Å": "O 1.78, O 1.82, O 1.89, O 1.97, O 2.13", "X's_neighbours_Å": "Ti 1.82, Ti 1.83", "angles_at_X_from_M_degrees": [146], "distances_Å": {"M–X": 1.82}, "Bader_charges": {"M": 2.27, "X": -1.11}, "gap_at_Γ_eV": {"r²SCAN+rVV10": 3.0, "PBE0-D3(BJ)": 4.96}}, "before the top": {"distances_Å": {"M–X": 1.85, "M–Y": 2.13, "Y–H": 1.02, "X–H": 2.55}, "Bader_charges": {"M": 2.3, "X": -1.08, "Y": -1.25, "H": 0.46}, "Y's_neighbours_Å": "H 1.02, H 1.02, H 1.02, Ti 2.13", "other_bonds_changed": {"made": {"O–Ti": 4}}, "gap_at_Γ_eV": {"r²SCAN+rVV10": 2.78, "PBE0-D3(BJ)": 4.72}}, "top": {"distances_Å": {"M–X": 2.01, "M–Y": 2.3, "Y–H": 1.46, "X–H": 1.12}, "Bader_charges": {"M": 2.29, "X": -1.22, "Y": -1.33, "H": 0.57}, "other_bonds_changed": {"made": {"O–Ti": 1, "Ti–N(Y)": 1}, "parted": {"O–Ti": 1}}, "gap_at_Γ_eV": {"r²SCAN+rVV10": 2.78, "PBE0-D3(BJ)": 4.66}}, "products": {"distances_Å": {"M–X": 2.04, "M–Y": 2.13, "Y–H": 3.81, "X–H": 0.98}, "Bader_charges": {"M": 2.3, "X": -1.27, "Y": -1.32, "H": 0.65}, "Y's_neighbours_Å": "H 1.00, H 1.02, Ti 2.06, Ti 2.13", "other_bonds_changed": {"made": {"O–Ti": 1, "Ti–N(Y)": 1}}, "gap_at_Γ_eV": {"r²SCAN+rVV10": 2.68, "PBE0-D3(BJ)": 4.57}}, "atoms_about_M_at_the_top_Å": "Ti(M) 0.00 0.00 0.00; O 1.50 0.95 0.03; O 0.50 -1.69 0.70; O -0.35 -1.02 -1.62; O -0.42 0.25 1.90; O(X) -1.51 1.28 -0.38; H(H) -1.99 0.30 -0.16; N(Y) -1.99 -1.15 0.03; H -2.38 -1.29 0.95; Ti -0.41 -1.60 2.43; Ti -0.73 -2.82 -0.40; H -2.80 -1.25 -0.58; Ti -1.42 2.12 2.44; O -2.69 0.14 -2.52; Ti -2.55 2.00 -1.78; O -1.33 -3.22 1.41; O -2.28 -1.40 2.73; O -2.99 1.22 2.11; O -1.44 3.69 1.26; O -2.08 -3.23 -1.60; O -4.44 -0.65 0.51; O -1.94 3.83 -1.73; O -4.21 2.22 -1.25", "rates": {"25 °C": {"log10_prefactor_per_s": 15.1, "log10_rate_once_there_per_s": -3.5, "log10_rate_at_1_bar_per_s": -31.7, "its_range_over_the_methods": [-37.8, -31.7], "free_energy_of_reaction_eV": 2.0}, "400 °C": {"log10_prefactor_per_s": 13.8, "log10_rate_once_there_per_s": 5.6, "log10_rate_at_1_bar_per_s": -11.9, "its_range_over_the_methods": [-14.6, -11.9], "free_energy_of_reaction_eV": 2.66}, "900 °C": {"log10_prefactor_per_s": 13.5, "log10_rate_once_there_per_s": 8.7, "log10_rate_at_1_bar_per_s": -4.9, "its_range_over_the_methods": [-6.5, -4.9], "free_energy_of_reaction_eV": 3.5}}}}, {"cell": 3, "atoms_M_and_X": [101, 44], "chosen_for": "being typical", "outcome": "The path has one saddle. The barrier counts from another minimum of the molecule's, which lies 0.59 eV under the path's start. The molecule rests on another atom than M, and the barrier includes its move from there, where it may split more easily. M and X stay bonded in the products.", "over_the_free_gas_and_the_bare_film_eV": {"before the top": {"r²SCAN+rVV10": 1.09, "r²SCAN": 1.45, "rev-vdW-DF2": 1.23, "PBE0-D3(BJ)": 1.08}, "top": {"r²SCAN+rVV10": 2.06, "r²SCAN": 2.41, "rev-vdW-DF2": 2.22, "PBE0-D3(BJ)": 1.98}, "products": {"r²SCAN+rVV10": 1.11, "r²SCAN": 1.48, "rev-vdW-DF2": 1.31, "PBE0-D3(BJ)": 1.05}}, "barrier_eV": {"r²SCAN+rVV10": 0.97, "r²SCAN": 0.96, "rev-vdW-DF2": 0.99, "PBE0-D3(BJ)": 0.89}, "r²SCAN+rVV10": {"zero-point_energies_to_add_eV": {"before the top": 0.19, "top": 0.02, "products": 0.14}, "top's_imaginary_wavenumber_with_the_rest_of_the_film_held_per_cm": 586, "bare_film": {"M's_neighbours_Å": "O 1.91, O 1.92, O 1.92, O 1.92, O 1.97, O 2.05", "X's_neighbours_Å": "Ti 1.92, Ti 1.94, Ti 2.10", "angles_at_X_from_M_degrees": [97, 155], "distances_Å": {"M–X": 1.92}, "Bader_charges": {"M": 2.31, "X": -1.18}, "gap_at_Γ_eV": {"r²SCAN+rVV10": 3.0, "PBE0-D3(BJ)": 4.96}}, "before the top": {"distances_Å": {"M–X": 1.91, "M–Y": 3.2, "Y–H": 1.02, "X–H": 2.44}, "Bader_charges": {"M": 2.3, "X": -1.16, "Y": -1.26, "H": 0.45}, "Y's_neighbours_Å": "H 1.02, H 1.02, H 1.03, Ti 2.13", "other_bonds_changed": {"made": {"O–Ti": 1, "Ti–N(Y)": 1}, "parted": {"O–Ti": 1}}, "gap_at_Γ_eV": {"r²SCAN+rVV10": 2.96, "PBE0-D3(BJ)": 4.89}}, "top": {"distances_Å": {"M–X": 1.93, "M–Y": 2.28, "Y–H": 1.27, "X–H": 1.15}, "Bader_charges": {"M": 2.29, "X": -1.16, "Y": -1.41, "H": 0.56}, "other_bonds_changed": {"made": {"O–Ti": 1, "Ti–N(Y)": 1}, "parted": {"O(X)–Ti": 1}}, "gap_at_Γ_eV": {"r²SCAN+rVV10": 2.84, "PBE0-D3(BJ)": 4.75}}, "products": {"distances_Å": {"M–X": 1.93, "M–Y": 2.13, "Y–H": 3.28, "X–H": 0.98}, "Bader_charges": {"M": 2.31, "X": -1.23, "Y": -1.34, "H": 0.66}, "Y's_neighbours_Å": "H 1.02, H 1.02, Ti 2.12, Ti 2.13", "other_bonds_changed": {"made": {"O–Ti": 1, "Ti–N(Y)": 1}, "parted": {"O(X)–Ti": 1}}, "gap_at_Γ_eV": {"r²SCAN+rVV10": 2.84, "PBE0-D3(BJ)": 4.78}}, "atoms_about_M_at_the_top_Å": "Ti(M) 0.00 0.00 0.00; O 0.14 0.41 1.86; O(X) 1.89 -0.09 -0.41; H(H) 1.36 0.14 -1.40; O -1.26 -1.24 -0.84; O 0.48 -1.82 0.57; O -1.64 1.08 0.14; O 0.70 2.03 0.03; N(Y) 0.44 0.61 -2.15; H 0.18 1.60 -2.11; H -0.22 0.21 -2.80; Ti -1.60 1.03 2.29; Ti 2.56 1.69 -0.03; O 2.28 -1.05 2.29; O -2.47 0.39 -2.37; O -1.28 2.75 -2.05; O 3.08 1.58 -1.91; O 2.20 -1.52 -2.99; O 3.25 -2.45 0.11; O 4.13 0.40 0.32; Ti 2.44 0.43 -3.36; O 1.06 0.08 -4.53; O -1.26 1.40 -4.47", "rates": {"25 °C": {"log10_prefactor_per_s": 15.7, "log10_rate_once_there_per_s": -0.7, "log10_rate_at_1_bar_per_s": -30.3, "its_range_over_the_methods": [-36.3, -29.0], "free_energy_of_reaction_eV": 1.72}, "400 °C": {"log10_prefactor_per_s": 14.3, "log10_rate_once_there_per_s": 7.1, "log10_rate_at_1_bar_per_s": -11.1, "its_range_over_the_methods": [-13.8, -10.5], "free_energy_of_reaction_eV": 2.38}, "900 °C": {"log10_prefactor_per_s": 14.0, "log10_rate_once_there_per_s": 9.8, "log10_rate_at_1_bar_per_s": -4.4, "its_range_over_the_methods": [-5.9, -4.0], "free_energy_of_reaction_eV": 3.22}}}}], "run_times": ["r²SCAN+rVV10 relaxation of the film alone, in VASP, 3 runs (108 atoms): 407 to 551 s each on 16 vCPUs (AMD EPYC, Intel Xeon).", "a search for the reaction's paths with the learned potential PET-MAD and D3(BJ), 3 runs (112 atoms): 5,921 to 7,705 s each on 8 vCPUs (AMD EPYC).", "r²SCAN+rVV10 search for the saddle and its two sides, in VASP, with the learned potential PET-MAD choosing the steps, 6 runs (112 atoms): 2,907 to 4,793 s each on 16 vCPUs (AMD EPYC, Intel Xeon).", "r²SCAN+rVV10 relaxation of the products, in VASP, with the learned potential PET-MAD choosing the steps, 6 runs (112 atoms): 390 to 770 s each on 16 vCPUs (AMD EPYC, Intel Xeon).", "r²SCAN+rVV10 relaxation of the film once the gas is taken out, in VASP, with the learned potential PET-MAD choosing the steps, 6 runs (108 atoms): 572 to 2,197 s each on 16 vCPUs (AMD EPYC, Intel Xeon).", "a search for the molecule's other poses with the learned potential PET-MAD and D3(BJ), 6 runs (112 atoms): 112 to 173 s each on 4 vCPUs (AMD EPYC, Intel Xeon).", "single points in r²SCAN+rVV10, then rev-vdW-DF2, then r²SCAN, then PBE0-D3(BJ), in VASP, 22 runs (4 to 112 atoms): 165 to 10,822 s each on 16 vCPUs (AMD EPYC, Intel Xeon).", "r²SCAN+rVV10 vibrations of the reacting atoms, by finite differences, in VASP, 24 runs (108 to 112 atoms): 1,040 to 4,719 s each on 16 vCPUs (AMD EPYC, Intel Xeon).", "r²SCAN+rVV10 single points with no spin, opposed spins and as a triplet, in VASP, 12 runs (112 atoms): 927 to 3,070 s each on 16 vCPUs (AMD EPYC, Intel Xeon).", "r²SCAN+rVV10 relaxation of the intact molecule, in VASP, with the learned potential PET-MAD choosing the steps (112 atoms): 631 s on 16 vCPUs (AMD EPYC).", "r²SCAN+rVV10 relaxation and vibrations of the free gas, in VASP (4 atoms): 650 s on 16 vCPUs (Intel Xeon)."]}